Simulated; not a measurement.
{"formula": "CuMgF5", "space_group": "P2_1/c", "property": "magnetic ground state among collinear orders", "method": {"name": "r²SCAN", "program": "dft", "known_error": "On insulators without a U in our tests, it told rightly whether a magnet has a net moment or is an antiferromagnet in 124 of 135, missed measured ordered moments by 0.4 μB on average, and gave an order to 9 of 22 that really have none. Its competing phases and elements may have used any of our builds. Put on one zero, their energies agreed within 0.13 meV per atom in nine of ten, but about one magnetic run in fifty ended in another state."}, "notes": ["The moments are spins alone, and a site's is that within a sphere whose radius is about 0.4 of its atom's shortest bond.", "A label such as F1 counts that element's sites, in the structure's order."], "caution": "Some of these results are doubtful; see the notes after them.", "structure": {"cell": {"a": 4.993, "b": 9.486, "c": 7.134, "beta": 109.5}, "sites": [["Cu", "4e", 0.102, 0.2436, 0.3875], ["Mg", "4e", 0.4746, 0.0127, 0.7571], ["F", "4e", 0.1272, 0.5913, 0.2164], ["F", "4e", 0.138, 0.1871, 0.648], ["F", "4e", 0.2133, 0.6423, 0.653], ["F", "4e", 0.3527, 0.1057, -0.0057], ["F", "4e", 0.4105, 0.1172, 0.4259]], "relaxed_in": "r²SCAN", "starting_structure": "a calculated one from the Materials Project"}, "values": {"magnetic_order": "antiferromagnetic", "kind_of_order_is_decided_in_this_method": true, "net_moment_μB_per_formula_unit": 0.0, "site_moments_μB": {"Cu": [1.21, -1.21], "F1": [0.13, -0.13], "F3": [0.12, -0.12], "F4": [0.1, -0.1], "F5": [0.11, -0.11]}, "list_of_orders": [{"order": "the ground state's order (spins opposed in all of the Cu–Cu pairs at 3.56 Å, none at 4.98 Å, all at 5.07 Å, none at 5.10 Å and all at 5.13 Å)", "energy_meV_per_magnetic_atom": -48}, {"order": "spins opposed in all of the Cu–Cu pairs at 3.56 Å, all at 4.98 Å, none at 5.07 Å, all at 5.10 Å and none at 5.13 Å", "energy_meV_per_magnetic_atom": -46}, {"order": "spins opposed in all of the Cu–Cu pairs at 3.56 Å, all at 4.98 Å, none at 5.07 Å, none at 5.10 Å and all at 5.13 Å", "energy_meV_per_magnetic_atom": -44}, {"order": "spins opposed in all of the Cu–Cu pairs at 3.56 Å, none at 4.98 Å, all at 5.07 Å, all at 5.10 Å and none at 5.13 Å", "energy_meV_per_magnetic_atom": -44}, {"order": "parallel spins", "energy_meV_per_magnetic_atom": 0}]}, "ground_state": {"method": "r²SCAN", "program": "dft", "energy_above_hull_meV_per_atom": 61}, "notes_on_the_results": {"notes": ["By their coarse meshes of k-points, the list's energies can be several meV off.", "Spins are opposed in all of the Cu–Cu pairs at 3.57 Å and in none at 4.99 Å. The spins form alternating (1 0 −1) layers, 2.3 Å apart. The pairs that F bridges at over 140° are Cu–F–Cu at 3.57 Å (142°), all opposed.", "This is the lowest state found from 14 collinear starts. The list's distances and energies, per Cu, are from rougher runs with fewer k-points, on the structure relaxed from parallel spins. With the two compared states relaxed and with the full k-points, this state lies 55 meV per Cu below parallel spins. The list leaves out further states, from −25 up.", "Without a U, the gap in r²SCAN of a compound with moments on an open d shell can be several times too narrow."]}}